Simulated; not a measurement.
{"formula": "HgZnS2", "space_group": "Cm", "property": "point defect", "of": {"defect": "Al on Zn's site", "site": ["Zn", "2a", 0.4916, 0, 0.4785]}, "method": {"name": "r²SCAN supercell at one k-point, searched from several starting structures in PBEsol, corrected for its size, and set against HSE06's band edges", "program": "VASP 6.6.1, with our DFT code for the band edges and the permittivity, and pydefect 0.10.1 for the correction"}, "notes": ["Charges from +1 to −1 were calculated, in a supercell of 48 atoms whose images lie 10.6 Å apart. There, at one mean-value k-point, away from Γ, VASP relaxed twelve defect structures with PBEsol, and then, with r²SCAN, the best at each charge that the defect held. A relaxation stops, often at its first step in the second functional, once it is predicted to gain under 4 meV more in the first or 8 meV in the second, and that gain is counted. One that runs out of steps may have up to 50 meV left. The size correction (after Kumagai and Oba) uses a static permittivity of 12.5 to 16.0 by axis. Of two sites it is on the one that is lowest at a charge of +1, by 0.00 eV in PBEsol. Its other charges were started only there, and on another site its levels may differ.", "Only the nearest neighbours are listed, so longer bonds may be left out."], "caution": "Some of these results are doubtful; see the notes after them.", "values": {"host_band_gap_eV": 1.52, "stable_charges": [1, 0], "transition_levels": [{"charges": "+1/0", "above_valence_band_eV": 1.51, "below_conduction_band_eV": 0.01, "kind": "shallow donor"}], "formation_energy_with_fermi_level_at_valence_band_top_eV": {"+1": -1.05, "0": 0.46}, "formation_energy_with_fermi_level_in_mid_gap_eV": -0.29, "growth_for_these_energies": {"favours_the_defect": "most", "chemical_potentials_from_elements_at_0_K_eV": {"Al": -2.51, "Zn": -1.48}, "in_equilibrium_with": ["the phases into which the crystal would decompose, in its place", "elemental Hg", "solid HgS from the Materials Project", "solid ZnS from the Materials Project", "solid ZnAl₂S₄ from the Materials Project"]}}, "structure": {"cell": {"a": 13.21, "b": 3.96, "c": 6.98, "beta": 99.4}, "sites": [["Hg", "2a", 0, 0, 0], ["Hg", "2a", 0.2428, 0, 0.7271], ["Zn", "2a", 0.4916, 0, 0.4785], ["Zn", "2a", 0.7483, 0, 0.2392], ["S", "2a", 0.1968, 0, 0.0686], ["S", "2a", 0.4386, 0, 0.7799], ["S", "2a", 0.6703, 0, 0.5165], ["S", "2a", 0.9279, 0, 0.317]], "relaxed_in": "r²SCAN", "starting_structure": "a calculated one from the Alexandria database"}, "ground_state": {"method": "r²SCAN", "program": "our DFT code", "energy_above_hull_meV_per_atom": 29, "magnetic_order": "none"}, "notes_on_the_results": {"notes": ["Aligned by the mean electrostatic potential, HSE06's valence-band top lies 0.38 eV below r²SCAN's, and its conduction-band bottom 0.24 eV above r²SCAN's, whose gap is 0.90 eV with the supercell's settings. These values leave out spin–orbit coupling, which hardly changes the ground state's gap. Unless it is said below, a deep level stays put while those edges move, so its depth changes by that edge's shift.", "The level (+1/0) is shallow: no deeper state of its electron was found by a search that began in PBEsol, and a hydrogen-like model with a calculated band mass of 0.13 free-electron masses binds it by under 0.01 eV.", "At a charge of +1, it has 4 S at 2.25 to 2.30 Å, where Zn had 4 S at 2.32 to 2.36 Å.", "These energies put the crystal 29 meV per atom above its competing phases of other formulas, which is within the functional's error, so it is taken as level with them, which narrows the chemical potentials' range or fixes them.", "At a charge of −1 the extra electrons spread widely from each of the search's usual starting structures that settled in PBEsol, whose conduction band lies too low. So four distorted starting structures were relaxed again at a k-point where that band lies 0.49 eV higher. The lowest structure that kept those electrons localised was relaxed in r²SCAN at the usual k-point, and kept them there too.", "With the Fermi level at the valence-band top, the formation energy is 3.46 eV at a charge of −1. By these runs that charge is never stable, and in a larger cell the defect may not keep it.", "With the Fermi level less than 1.05 eV above the valence-band top its energy is below zero, so it would form until it had pushed the Fermi level back.", "The remaining notes are on the crystal's structure and ground state.", "Without spin–orbit coupling, a narrow gap in r²SCAN of a compound of Sb, Te, Hg or Tl can be too wide as well as too narrow."], "on_the_method": {"known_error": "Twenty donors' levels were 0.15 eV from measured ones on average, but the seven deeper than 0.1 eV were 0.4 off and the worst 1.4; formation energies were 0.5 eV off for Schottky and Frenkel pairs, nearly all in halides, and a like calculation of neutral oxygen vacancies was 0.8 eV off."}}, "run_times": {"this_property": ["Our DFT code, r²SCAN single point (8 atoms, 60 k-points): 12 s on 4 vCPUs (Intel Xeon).", "Our DFT code, HSE06 single point (8 atoms, 80 k-points): 56 s on 16 vCPUs (Intel Xeon).", "Our DFT code, r²SCAN single point with band energies (8 atoms, 135 k-points, bands at 4 k-points): 21 s on 4 vCPUs (Intel Xeon).", "Our DFT code, r²SCAN DFPT Γ-point phonons, permittivity and Born charges with their ground state (8 atoms, 128 k-points, further k-points of its own for the field's response): 67 s on 16 vCPUs (AMD EPYC).", "pydefect, finite-size charge corrections, 12 runs: 2 to 3 s each on 4 vCPUs, summing to 27 s.", "Its runs, timed or not, include those on the perfect crystal, and any on an element, but not those behind its hull of competing phases."]}}